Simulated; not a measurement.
{"formula": "Ag2GaAlTe4", "space_group": "I-4", "property": "point defect", "of": {"defect": "Al on Ga's site"}, "method": {"name": "DD-RSH-CAM supercell at one k-point, with the atoms held where r²SCAN+rVV10 left them after a search in PBEsol, and corrected for its size", "program": "VASP 6.6.1, with our DFT code for the band gap and the permittivities, and pydefect 0.10.1 for the correction", "known_error": "This sort of defect wasn't checked systematically, but donors' levels deeper than 0.1 eV were 0.4 eV from measured ones on average, and anion vacancies' 0.2 eV."}, "notes": ["Charges from +2 to −2 were calculated, in a supercell of 48 atoms whose images lie 11.7 Å apart. There, at one mean-value k-point, away from Γ, VASP relaxed twelve defect structures with PBEsol, and then, with r²SCAN+rVV10, the best at each charge that the defect held. A relaxation stops, often at its first step in the second functional, once it is predicted to gain under 4 meV more in the first or 8 meV in the second, and that gain is counted. One that runs out of steps may have up to 50 meV left. The size correction (after Kumagai and Oba) uses a static permittivity of 10.6 to 10.8 by axis.", "An electron that might trap itself beside it wasn't sought. Only the nearest neighbours are listed, so longer bonds may be left out.", "The remaining notes are on the crystal's structure and ground state.", "r²SCAN+rVV10 puts Cu's and Ag's filled d levels too high, so such a compound's gap is typically 0.6 to 1.1 eV too narrow, and can close.", "With spin–orbit coupling a gap in r²SCAN+rVV10 is usually too narrow, so it needn't be nearer the real one than the gap without."], "values": {"host_band_gap_eV": 1.97, "stable_charges": [0], "transition_levels": []}, "structure": {"cell": {"a": 6.339, "c": 12.021}, "sites": [["Ag", "2a", 0, 0, 0], ["Ag", "2c", 0, 0.5, 0.25], ["Ga", "2b", 0, 0, 0.5], ["Al", "2d", 0, 0.5, 0.75], ["Te", "8g", 0.2305, 0.25, 0.6254]], "relaxed_in": "r²SCAN+rVV10", "starting_structure": "a calculated one from the Open Quantum Materials Database"}, "ground_state": {"method": "r²SCAN+rVV10", "program": "our DFT code", "energy_above_hull_meV_per_atom": 1, "magnetic_order": "none"}, "notes_on_the_results": {"notes": ["VASP then ran DD-RSH-CAM on one of the defect's structures and on the perfect cell, with the atoms held. Those are the states that were stable in r²SCAN or might become so, and the hybrid hasn't tested any other charge. The valence-band top is the perfect cell's highest level, moved by r²SCAN's step from its k-point to the true top, and the gap of 2.0 eV is DD-RSH-CAM's by our DFT code. These values leave out spin–orbit coupling, which narrows the ground state's gap by 0.17 eV. DD-RSH-CAM's share of exact exchange falls from 100% at short range to 12% at long range, which is the inverse of the crystal's electronic permittivity, and is half way between at 0.4 Å.", "The defect is neutral at every Fermi level, with no level found in the gap. No positive state was found to be stable in the gap. No negative state was found to be stable in the gap.", "Counting from the valence-band top, the study from r²SCAN+rVV10's energies, in HSE06's gap of 1.6 eV, has no level in the gap.", "At a charge of 0, it has 4 Te at 2.62 Å, where Ga had 4 Te at 2.63 Å."]}, "run_times": {"this_property": ["Our DFT code, r²SCAN DFPT permittivity and Born charges with their ground state (8 atoms, 5×5×5 k-mesh, 7×7×7 k-mesh for the density and further k-points of its own for the field's response): 50 s on 16 vCPUs (AMD EPYC).", "Our DFT code, RPA@r²SCAN dielectric matrix at one q-point with its ground state (8 atoms, 4 k-points, 1,008 empty bands, 150 eV screening cutoff): 24 s on 16 vCPUs (AMD EPYC).", "Our DFT code, DD-RSH-CAM single point (8 atoms, 75 k-points): 62 s on 16 vCPUs (AMD EPYC).", "Our DFT code, DD-RSH-CAM's screened stand-in single point with band energies (8 atoms, 75 k-points, bands at 4 k-points): 2.0 min on 16 vCPUs (AMD EPYC).", "Our DFT code, r²SCAN single point, 2 runs (8 atoms): 11 s (36 k-points) and 14 s (144 k-points) on 4 vCPUs.", "Our DFT code, r²SCAN single point with band energies, 3 runs (8 atoms): from 9 s (75 k-points, bands at 4 k-points) to 19 s (36 k-points, bands at 62 k-points) on 4 vCPUs (AMD EPYC), summing to 39 s.", "Our DFT code, HSE06 single point with band energies (8 atoms, 75 k-points, bands at 4 k-points): 2.1 min on 16 vCPUs (AMD EPYC).", "Our DFT code, r²SCAN DFPT Γ-point phonons, permittivity and Born charges with their ground state (8 atoms, 5×5×5 k-mesh, 7×7×7 k-mesh for the density and further k-points of its own for the field's response): 86 s on 16 vCPUs (AMD EPYC).", "pydefect, finite-size charge corrections, 11 runs: 2 s each on 4 vCPUs (Intel Xeon), summing to 22 s.", "Its runs, timed or not, include those on the perfect crystal, and the semilocal search for the defect's structures."]}}